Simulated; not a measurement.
{"formula": "La3Mg4Ir4", "space_group": "Immm", "property": "orbital make-up of the electronic states", "method": {"name": "r²SCAN, with Löwdin's projections of the states", "program": "our DFT code", "known_error": "In our tests on 61 crystals, our DFT code and VASP agreed within 0.05 eV on a centre and 1 point on a share nine times in ten, but another choice of orbitals often changes a share by 10 to 60% of itself, and typically moves a centre by 0.1 eV, or by 0.3 for an early metal's d and 0.7 for a metal's p."}, "notes": ["Our DFT code projects the states on free atoms' orbitals, made orthogonal by Löwdin's method, and our own script averages over energy, so counts and shares are approximate.", "A shell's centre is the mean energy of the middle 80% of its filled states, over all its element's atoms, and its marks are the means around their 10% and 90% points. Its count includes its share of the bonds, so a formally empty shell has one too.", "Energies are from the Fermi level, and states are counted down to −12 eV, or −17 for La 5d. A shell may have gaps between its marks, so its centre is a mean and needn't be a level. Weight in a distant band can pull a mark far out, and the centre too.", "Densities of states are of both spins, and are converged to about 5%, except beside narrow peaks and in dips. Those at the Fermi level are averaged over about 0.1 eV, so beside a steep edge they take in its tail.", "The rest of the states lies in shells that aren't named, such as most elements' outer s, or in no orbital, as between the atoms. Most metals' empty p shells aren't projected on, so their neighbours' counts and shares take in part of that weight.", "The d shell of La is wide enough to take in part of the neighbours' states, so its weight in the filled states and at the Fermi level can be too high.", "The f shell of La is empty in the free atom, so its count is mixed in from other states, and its weight in the filled states and at the Fermi level depends much on the projection.", "These states are calculated without spin–orbit coupling, which would split Ir 5d."], "structure": {"cell": {"a": 4.117, "b": 7.89, "c": 14.529}, "sites": [["La", "2a", 0, 0, 0], ["La", "4j", 0.5, 0, 0.3831], ["Mg", "8l", 0, 0.31, 0.3244], ["Ir", "4h", 0, 0.1923, 0.5], ["Ir", "4i", 0, 0, 0.2311]], "relaxed_in": "r²SCAN", "starting_structure": "a calculated one from the Alexandria database"}, "values": {"filled_shells": {"La 5d": {"electrons_per_atom": 2.3, "centre_eV": -2.64, "lower_mark_eV": -4.3, "upper_mark_eV": -0.6}, "La 4f": {"electrons_per_atom": 0.2, "centre_eV": -1.76, "lower_mark_eV": -3.0, "upper_mark_eV": -0.5}, "Ir 5d": {"electrons_per_atom": 8.4, "centre_eV": -2.12, "lower_mark_eV": -3.2, "upper_mark_eV": -1.2}}, "states_at_the_fermi_level_per_eV_per_atom": 0.39, "mean_states_per_eV_per_atom_in_ranges_from_the_fermi_level": {"−1.5 to 0 eV": 0.59, "−0.3 to 0 eV": 0.4, "0 to 0.3 eV": 0.38, "0 to 1.5 eV": 0.62}, "shares_at_the_fermi_level_percent": {"La 5d": 36, "Ir 5d": 24, "La 4f": 4, "the rest": 36}, "states_at_the_fermi_level_per_eV_per_atom_of_its_element": {"La 5d": 0.52, "La 4f": 0.057, "Ir 5d": 0.25}}, "ground_state": {"method": "r²SCAN", "program": "our DFT code", "energy_above_hull_meV_per_atom": 61, "magnetic_order": "none"}, "notes_on_the_results": {"notes": ["Within 1.5 eV of the Fermi level the density of states, per eV and atom and averaged over about 0.1 eV, is highest (2.13) at the lower end of that range. Within 1.5 eV of the Fermi level it is lowest (0.34) at −0.50 eV."]}, "run_times": {"this_property": ["Our DFT code, r²SCAN single point with density of states (11 atoms, 9×9×9 k-mesh, 17×17×17 k-mesh for the density of states): 83 s on 16 vCPUs (AMD EPYC)."]}}